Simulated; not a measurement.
{"film": "amorphous In–Ga–Zn oxide (In:Ga:Zn = 1:3:2)", "defect": "one added H", "method": "Plane-wave PAW DFT in VASP 6.6.1, with the potentials In_d, Ga_d_GW, Zn, O and H, at 450 eV, in a periodic amorphous cell of about 72 metal atoms, made self-consistent at the one k-point (¼, ¼, ¼). Each run begins with a rough one in PBEsol, which in a charged cell gives a BRMIX warning, as it starts from neutral atoms. Every run is a single point at a structure that r²SCAN relaxed in our DFT code, in a cell that a learned potential had quenched. A defect's structure is a minimum from a search about one site. It needn't be the lowest there, nor its charge the stable one. The cell has one defect for about 100 O, and a uniform background cancels any charge. Its O are matched to the perfect film's by the least movement, which also names any vacant site, and a distance from the defect is from the nearest of that site and its H. The O K edge is the absorption of X-rays by one O's 1s electron, in the dipole approximation, as the mean of three polarisations. The cell is made self-consistent, without spin, with a whole 1s electron or half of one taken from that O and from the cell, in the meta-GGA r²SCAN or LAK. With that density held, the empty levels are found at four special k-points. A line's energy is its level, plus the cost in total energy of the whole hole in the same functional, plus one constant for each method, which puts crystalline ZnO's highest peak at 537.6 eV, the median of seven published spectra, which span 1.1 eV. Lines are Gaussians, 1 eV wide at half height, and there are no vibrations or excitations of a second electron. Everything is for 528 to 548 eV. The edge is where the cross-section first reaches 0.25 Mb, the mean energy is weighted by it, and a peak is a maximum that stands out by 3% of the highest. An initial-state shift is the depth of r²SCAN's 1s level with no hole, less the mean in the perfect cell. For that, the levels of the half of the atoms that lie furthest from the defect are aligned with the perfect cell's. The O is the hydroxyl's, or at a vacancy the one within 4 Å whose level the vacancy changes most, up or down. It's compared with the O at the same site of the perfect film. A film's spectrum would be the mean over all its O. The initial-state shifts aren't corrected for the charged defect's periodic images or background. In, Ga and Zn count as bonded to O within 2.65, 2.35 and 2.5 Å, and to H within 2.45, 2.2 and 2.25, and H to O within 1.3. Sites with no such form, which can be most of them, give no value. Two sites that lead to one form count once, and a quantity is over those that have it in all its methods.", "film's_making": "The film is modelled by 8 cubic, periodic and stoichiometric cells of 168 atoms, with no surface and no hydrogen of their own. A learned potential cooled each from a melt, at 10 K/ps from 1,900 to 700 K, at no pressure. r²SCAN relaxed the cells to zero pressure, though a cube keeps a shear stress of about 1 GPa, and aged them: it put a vacancy (neutral, and +2) or a proton at each O, or a hydride beside each metal atom, relaxed, undid that and relaxed again, and kept any form that was over 0.04 eV lower with no O–O or metal–metal bond. A wider search can still find lower ones. A sputtered or ALD film isn't made so, and its structure may differ.", "known_errors": "At three sites in r²SCAN with a whole hole, a 3×3×3 mesh in place of the four k-points changed the cross-section by 1% on average, and moved the edge and peaks by at most 0.1 eV, though a faint peak can come or go. No larger cell was tried, and no second code has repeated a spectrum.", "lab_check": "Six measured peaks of crystalline β-Ga₂O₃, In₂O₃ and Mg(OH)₂ were compared with our nearest ones. On the scale that we had fixed beforehand, from the highest peaks of ZnO and MgO, r²SCAN's with a whole hole were 1.0 eV off on average, or 30% of the peaks' spacing, which misses our bar of 15%. That matched different peaks of MgO, so after seeing the spectra we set the scale here on ZnO alone. On it the miss is 0.5 eV (15%) with a whole hole in either functional, which is no fresh test. Half a hole does as well on the oxides, but gives no separate first peak in the hydroxide. The heights weren't checked, and we found no measured spectrum of a film like these or of a defect.", "summary_of": "O K edges", "density_g/cm³": 5.48, "cells": 8, "the change from the perfect film in the edge of a hydroxyl's O at charge +1, in eV": {"values": 35, "how_many_of_those_are_of_a_form_that": {"lies over another that a wider search found at its site": 4, "leaves a lasting rearrangement of the film": 4}, "mean": {"r²SCAN, whole hole": 1.83, "r²SCAN, half a hole": 2.01, "LAK, whole hole": 1.89}, "standard_deviation": {"r²SCAN, whole hole": 0.35, "r²SCAN, half a hole": 0.33, "LAK, whole hole": 0.38}, "least": {"r²SCAN, whole hole": 1.13, "r²SCAN, half a hole": 1.44, "LAK, whole hole": 1.23}, "most": {"r²SCAN, whole hole": 2.39, "r²SCAN, half a hole": 2.5, "LAK, whole hole": 2.6}, "mean_by_the_atom's_neighbours,_or_for_a_hydroxyl's_H_by_its_O's": {"Ga2 (3 values)": {"r²SCAN, whole hole": 1.88, "r²SCAN, half a hole": 1.94, "LAK, whole hole": 1.97}, "GaZn (5 values)": {"r²SCAN, whole hole": 1.65, "r²SCAN, half a hole": 2.0, "LAK, whole hole": 1.66}, "GaZn2 (3 values)": {"r²SCAN, whole hole": 1.93, "r²SCAN, half a hole": 2.06, "LAK, whole hole": 2.04}, "InGa (6 values)": {"r²SCAN, whole hole": 1.9, "r²SCAN, half a hole": 2.05, "LAK, whole hole": 1.96}, "InGaZn (4 values)": {"r²SCAN, whole hole": 1.65, "r²SCAN, half a hole": 1.86, "LAK, whole hole": 1.71}, "InZn (3 values)": {"r²SCAN, whole hole": 1.86, "r²SCAN, half a hole": 2.02, "LAK, whole hole": 1.98}, "InZn2 (5 values)": {"r²SCAN, whole hole": 1.94, "r²SCAN, half a hole": 2.12, "LAK, whole hole": 2.02}}}, "the change from the perfect film in the mean energy of a hydroxyl's O at charge +1, in eV": {"values": 35, "how_many_of_those_are_of_a_form_that": {"lies over another that a wider search found at its site": 4, "leaves a lasting rearrangement of the film": 4}, "mean": {"r²SCAN, whole hole": 0.86, "r²SCAN, half a hole": 1.3, "LAK, whole hole": 0.89}, "standard_deviation": {"r²SCAN, whole hole": 0.25, "r²SCAN, half a hole": 0.27, "LAK, whole hole": 0.26}, "least": {"r²SCAN, whole hole": 0.35, "r²SCAN, half a hole": 0.7, "LAK, whole hole": 0.37}, "most": {"r²SCAN, whole hole": 1.4, "r²SCAN, half a hole": 1.96, "LAK, whole hole": 1.45}, "mean_by_the_atom's_neighbours,_or_for_a_hydroxyl's_H_by_its_O's": {"Ga2 (3 values)": {"r²SCAN, whole hole": 0.79, "r²SCAN, half a hole": 1.19, "LAK, whole hole": 0.81}, "GaZn (5 values)": {"r²SCAN, whole hole": 0.84, "r²SCAN, half a hole": 1.29, "LAK, whole hole": 0.86}, "GaZn2 (3 values)": {"r²SCAN, whole hole": 1.06, "r²SCAN, half a hole": 1.43, "LAK, whole hole": 1.11}, "InGa (6 values)": {"r²SCAN, whole hole": 0.97, "r²SCAN, half a hole": 1.43, "LAK, whole hole": 0.99}, "InGaZn (4 values)": {"r²SCAN, whole hole": 0.73, "r²SCAN, half a hole": 1.12, "LAK, whole hole": 0.75}, "InZn (3 values)": {"r²SCAN, whole hole": 0.63, "r²SCAN, half a hole": 1.13, "LAK, whole hole": 0.65}, "InZn2 (5 values)": {"r²SCAN, whole hole": 0.87, "r²SCAN, half a hole": 1.34, "LAK, whole hole": 0.91}}}, "the edge of a hydroxyl's O at charge +1, in eV": {"values": 35, "how_many_of_those_are_of_a_form_that": {"lies over another that a wider search found at its site": 4, "leaves a lasting rearrangement of the film": 4}, "mean": {"r²SCAN, whole hole": 533.67, "r²SCAN, half a hole": 533.82, "LAK, whole hole": 533.66}, "standard_deviation": {"r²SCAN, whole hole": 0.41, "r²SCAN, half a hole": 0.49, "LAK, whole hole": 0.43}, "least": {"r²SCAN, whole hole": 532.75, "r²SCAN, half a hole": 532.66, "LAK, whole hole": 532.84}, "most": {"r²SCAN, whole hole": 534.44, "r²SCAN, half a hole": 534.72, "LAK, whole hole": 534.48}, "mean_by_the_atom's_neighbours,_or_for_a_hydroxyl's_H_by_its_O's": {"Ga2 (3 values)": {"r²SCAN, whole hole": 534.1, "r²SCAN, half a hole": 534.28, "LAK, whole hole": 534.12}, "GaZn (5 values)": {"r²SCAN, whole hole": 533.85, "r²SCAN, half a hole": 534.25, "LAK, whole hole": 533.81}, "GaZn2 (3 values)": {"r²SCAN, whole hole": 534.12, "r²SCAN, half a hole": 534.3, "LAK, whole hole": 534.12}, "InGa (6 values)": {"r²SCAN, whole hole": 533.54, "r²SCAN, half a hole": 533.64, "LAK, whole hole": 533.54}, "InGaZn (4 values)": {"r²SCAN, whole hole": 533.64, "r²SCAN, half a hole": 533.78, "LAK, whole hole": 533.62}, "InZn (3 values)": {"r²SCAN, whole hole": 533.47, "r²SCAN, half a hole": 533.52, "LAK, whole hole": 533.56}, "InZn2 (5 values)": {"r²SCAN, whole hole": 533.41, "r²SCAN, half a hole": 533.48, "LAK, whole hole": 533.4}}}, "the mean energy of a hydroxyl's O at charge +1, in eV": {"values": 35, "how_many_of_those_are_of_a_form_that": {"lies over another that a wider search found at its site": 4, "leaves a lasting rearrangement of the film": 4}, "mean": {"r²SCAN, whole hole": 539.43, "r²SCAN, half a hole": 540.18, "LAK, whole hole": 539.41}, "standard_deviation": {"r²SCAN, whole hole": 0.28, "r²SCAN, half a hole": 0.3, "LAK, whole hole": 0.3}, "least": {"r²SCAN, whole hole": 538.88, "r²SCAN, half a hole": 539.58, "LAK, whole hole": 538.88}, "most": {"r²SCAN, whole hole": 540.04, "r²SCAN, half a hole": 540.84, "LAK, whole hole": 540.06}, "mean_by_the_atom's_neighbours,_or_for_a_hydroxyl's_H_by_its_O's": {"Ga2 (3 values)": {"r²SCAN, whole hole": 539.6, "r²SCAN, half a hole": 540.4, "LAK, whole hole": 539.6}, "GaZn (5 values)": {"r²SCAN, whole hole": 539.42, "r²SCAN, half a hole": 540.23, "LAK, whole hole": 539.39}, "GaZn2 (3 values)": {"r²SCAN, whole hole": 539.71, "r²SCAN, half a hole": 540.44, "LAK, whole hole": 539.68}, "InGa (6 values)": {"r²SCAN, whole hole": 539.46, "r²SCAN, half a hole": 540.2, "LAK, whole hole": 539.43}, "InGaZn (4 values)": {"r²SCAN, whole hole": 539.29, "r²SCAN, half a hole": 540.02, "LAK, whole hole": 539.26}, "InZn (3 values)": {"r²SCAN, whole hole": 539.14, "r²SCAN, half a hole": 539.9, "LAK, whole hole": 539.14}, "InZn2 (5 values)": {"r²SCAN, whole hole": 539.34, "r²SCAN, half a hole": 540.05, "LAK, whole hole": 539.3}}}}